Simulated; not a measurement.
{"formula": "Sr2Ni4Sn3Ge", "space_group": "P-4m2", "property": "orbital make-up of the electronic states", "method": {"name": "r²SCAN, with Löwdin's projections of the states", "program": "our DFT code", "known_error": "In our tests on 61 crystals, our DFT code and VASP agreed within 0.05 eV on a centre and 1 point on a share nine times in ten, but another choice of orbitals often changes a share by 10 to 60% of itself, and typically moves a centre by 0.1 eV, or by 0.3 for an early metal's d and 0.7 for a metal's p."}, "notes": ["Our DFT code projects the states on free atoms' orbitals, made orthogonal by Löwdin's method, and our own script averages over energy, so counts and shares are approximate.", "A shell's centre is the mean energy of the middle 80% of its filled states, over all its element's atoms, and its marks are the means around their 10% and 90% points. Its count includes its share of the bonds, so a formally empty shell has one too.", "Energies are from the Fermi level, and states are counted down to −12 eV, or −17 for Sn 5s, Sn 5p, Ge 4s and Ge 4p. A shell may have gaps between its marks, so its centre is a mean and needn't be a level. Weight in a distant band can pull a mark far out, and the centre too.", "Densities of states are of both spins, and are converged to about 5%, except beside narrow peaks and in dips. Those at the Fermi level are averaged over about 0.1 eV, so beside a steep edge they take in its tail.", "The rest of the states lies in shells that aren't named, such as most elements' outer s, or in no orbital, as between the atoms. Most metals' empty p shells aren't projected on, so their neighbours' counts and shares take in part of that weight.", "The empty d shell of Sr is projected on for the shares, and not for the counts.", "The d shell of Sr is wide enough to take in part of the neighbours' states, so its weight at the Fermi level can be too high.", "These states are calculated without spin–orbit coupling, which would split Sn 5p."], "values": {"filled_shells": {"Ni 3d": {"electrons_per_atom": 9.0, "centre_eV": -1.7, "lower_mark_eV": -2.8, "upper_mark_eV": -0.8}, "Sn 5s": {"electrons_per_atom": 1.6, "centre_eV": -7.61, "lower_mark_eV": -9.2, "upper_mark_eV": -3.6}, "Sn 5p": {"electrons_per_atom": 3.2, "centre_eV": -2.74, "lower_mark_eV": -5.0, "upper_mark_eV": -0.5}, "Ge 4s": {"electrons_per_atom": 1.6, "centre_eV": -8.5, "lower_mark_eV": -10.4, "upper_mark_eV": -3.8}, "Ge 4p": {"electrons_per_atom": 3.2, "centre_eV": -2.89, "lower_mark_eV": -6.3, "upper_mark_eV": -0.5}}, "states_at_the_fermi_level_per_eV_per_atom": 0.56, "mean_states_per_eV_per_atom_in_ranges_from_the_fermi_level": {"−1.5 to 0 eV": 1.14, "−0.3 to 0 eV": 0.66, "0 to 0.3 eV": 0.51, "0 to 1.5 eV": 0.43}, "shares_at_the_fermi_level_percent": {"Ni 3d": 43, "Sn 5p": 26, "Sr 4d": 15, "Ge 4p": 7, "Sn 5s": 2, "Ge 4s": 1, "the rest": 7}, "states_at_the_fermi_level_per_eV_per_atom_of_its_element": {"Sr 4d": 0.43, "Ni 3d": 0.6, "Sn 5s": 0.04, "Sn 5p": 0.48, "Ge 4s": 0.038, "Ge 4p": 0.38}}, "structure": {"cell": {"a": 4.417, "c": 10.225}, "sites": [["Sr", "2g", 0, 0.5, 0.251], ["Ni", "1a", 0, 0, 0], ["Ni", "1b", 0.5, 0.5, 0], ["Ni", "2g", 0, 0.5, 0.6189], ["Sn", "1c", 0.5, 0.5, 0.5], ["Sn", "2g", 0, 0.5, 0.8765], ["Ge", "1d", 0, 0, 0.5]], "relaxed_in": "r²SCAN", "starting_structure": "a calculated one from the Alexandria database"}, "ground_state": {"method": "r²SCAN", "program": "our DFT code", "energy_above_hull_meV_per_atom": 73, "magnetic_order": "none"}, "notes_on_the_results": {"notes": ["Within 1.5 eV of the Fermi level the density of states, per eV and atom and averaged over about 0.1 eV, is highest (4.04) at the lower end of that range. Within 1.5 eV of the Fermi level it is lowest (0.27) at the upper end of that range."]}, "run_times": {"this_property": ["Our DFT code, r²SCAN single point with density of states, 2 runs (10 atoms, 256 k-points, 1,575-point k-mesh for the density of states): 50 to 53 s each on 16 vCPUs.", "Of these, the runs added for the analysis of the shells (methods run: r²SCAN) used 14 vCPU-minutes.", "Of these, the runs added for the analysis of the Fermi level (methods run: r²SCAN) used 13 vCPU-minutes.", "A calculation may also rest on runs that weren't added for it."]}}